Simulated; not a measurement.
{"material": "amorphous SiO₂/largely crystalline HfO₂ with an oxide layer of 50% V and 50% Zr", "family": "dipole layers between amorphous silica and largely crystalline hafnia", "design": {"dopant": "V", "codopant": "Zr", "share": 50}, "added_cations_1e14_per_cm2": {"V": 3.63, "Zr": 3.63}, "method": "Learned potentials made this structure. NEP89 quenched the two films, and PET-MAD relaxed them, and then, with every mass set to 25 u, melted the middle of the stack at 5000 K, held it at 3200 K for 4.5 ps, cooled it to 1400 K in 9 ps and then to 100 K, and relaxed it. r²SCAN at 500 eV (PAW, Γ point, dipole correction) then relaxed it for up to 12 steps, towards 0.12 eV/Å. Atoms tagged 0 stayed where the potentials put them, and those tagged 2 moved as one body. The undoped stacks' and crystalline oxides' values were calculated beforehand in the DFT code, with the same PAW files. A threshold shift is the vacuum step of a blank, which is the same stack with a layer of HfO₂, less this stack's.", "check_against_measurements": "This method missed its check: for six elements, differences between mean shifts were 0.32 V off, where 0.25 was allowed and predicting no change gives 0.44. That supports a large change's direction, and not its size. The other quantities are unchecked. No measured shift was compared for V. No measured shift was compared for Zr.", "limits": "There is no silicon channel, gate metal or fixed charge, and the layer was put at the interface by hand. The potentials have no explicit long-range electrostatics. PET-MAD's energies favour large dipoles more than r²SCAN's do, so it probably exaggerates differences between layers. The slab's free faces can set its gap. The melt's height is fixed by an assumed volume for each oxide, which the added thickness mostly repeats.", "note": "This is one small glass. Its step scatters from glass to glass by 0.6 to 1.2 V, depending on the layer, so only the mean of many is a prediction. A state's shares are as the DFT code divides it among the atoms, and another division would give other shares.", "zero_of_the_shifts": "The blank only adds HfO₂ to HfO₂, which should shift nothing, yet its vacuum step lies 0.26 ± 0.05 V from that of the stack with no layer, for an unknown cause. So the zero of these shifts is unsure by about that much, and those from the blank were mostly more negative than the measured ones. This layer's mean shift is negative from the blank and positive from the stack with no layer, so the calculation doesn't show which way it moves a threshold.", "threshold_shift_of_all_cells_V": {"mean": -0.211, "standard_error": 0.069, "cells": 127, "mean_from_the_stack_with_no_layer": 0.052}, "r2SCAN": {"vacuum_step_hafnia_less_silica_eV": -1.21, "slab_gap_eV": 1.525, "highest_filled_state_shares": {"O": 0.95, "Si": 0.0, "Hf": 0.04, "V": 0.0, "Zr": 0.0}, "lowest_empty_state_shares": {"O": 0.2, "Si": 0.0, "Hf": 0.01, "V": 0.77, "Zr": 0.01}, "threshold_shift_V": 0.294, "largest_force_left_eV_per_angstrom": 0.091, "dopants": {"V": {"effective_coordination_number": 3.82, "oxygen_bond_angstrom": 1.749, "share_of_its_oxygens_on_Si": 0.22, "share_of_its_oxygens_on_Hf": 0.67}, "Zr": {"effective_coordination_number": 5.28, "oxygen_bond_angstrom": 2.065, "share_of_its_oxygens_on_Si": 0.39, "share_of_its_oxygens_on_Hf": 0.5}}, "Si_O_Si_bridges": 41, "oxygens_on_one_Si": 14, "O_O_bonds": 0}, "structure_from_the_learned_potentials": {"cell_angstrom": [10.5, 10.5, 30.0], "elements": "O O O O O O O O O O Si O O Si O Si O Si Si Si O O Si O Si Si O O O O O O O O O Si Si Si Si O O O O Si Si Si Si O O O O O O Si O Si Si Si O Si Si O O O Si O O O O O O O O O Hf O O Hf O O O O Hf Hf O Hf Hf O O O O O O O Hf Hf Hf O O O Hf O O O O Hf O O O O O Hf Hf O O O O Hf O O O Hf Hf O O Hf Hf O O O Hf O Hf O O Hf Hf O Hf O Hf O O O V O Zr Zr Zr O O O O O O O O V O V O V Zr O O O O O O O", "tags": "11111101011001100110110011000111111010000000110010101101010001010100000021221212222211112112111112211221111222121222221121212211222221111121221111111111111111111111111111", "positions_angstrom": [[2.544, 3.367, 15.397], [4.448, 4.24, 13.71], [9.962, 10.09, 11.246], [1.477, 0.402, 9.817], [10.394, 4.418, 10.539], [3.587, 1.681, 13.66], [4.453, 9.65, 6.965], [9.853, 4.141, 13.048], [8.537, 1.467, 6.516], [9.066, 6.26, 11.604], [3.857, 2.965, 14.576], [7.376, 3.233, 5.203], [0.946, 4.693, 7.205], [3.121, 0.73, 12.448], [6.008, 0.156, 10.808], [6.876, 3.673, 9.127], [5.668, 2.308, 6.728], [9.594, 0.782, 15.347], [1.755, 1.905, 10.342], [7.638, 4.477, 6.244], [7.638, 4.626, 10.183], [6.966, 2.123, 9.577], [7.037, 1.801, 5.989], [3.736, 7.984, 9.024], [0.502, 3.887, 11.932], [10.483, 10.289, 9.71], [4.227, 7.091, 6.617], [0.634, 2.072, 6.797], [2.06, 8.692, 7.098], [7.551, 4.503, 15.915], [4.034, 9.903, 12.231], [4.192, 5.974, 10.776], [5.172, 2.686, 15.585], [1.628, 0.168, 12.755], [1.143, 6.657, 15.445], [10.15, 5.696, 7.229], [8.896, 5.475, 13.061], [1.544, 3.213, 7.534], [5.978, 0.838, 9.376], [6.539, 0.26, 5.612], [0.088, 8.867, 8.931], [5.784, 6.479, 8.594], [7.687, 3.846, 7.742], [4.573, 2.698, 7.854], [5.525, 9.429, 11.721], [4.847, 7.087, 9.798], [0.469, 8.68, 7.349], [9.09, 5.178, 6.104], [7.339, 5.129, 13.174], [5.279, 3.87, 8.769], [5.598, 8.114, 10.78], [10.352, 9.984, 6.573], [3.159, 1.731, 11.145], [0.076, 10.193, 12.764], [9.738, 0.863, 8.704], [10.176, 6.017, 15.831], [5.798, 6.813, 6.987], [9.119, 5.332, 10.233], [4.536, 1.378, 8.81], [9.944, 0.983, 7.103], [3.575, 8.362, 7.435], [6.792, 7.15, 15.832], [6.461, 5.6, 6.158], [2.471, 7.393, 13.165], [6.073, 9.755, 6.828], [10.013, 2.203, 17.984], [9.519, 5.755, 8.722], [6.605, 8.215, 6.676], [3.15, 3.108, 7.194], [6.627, 10.364, 8.244], [1.504, 2.949, 9.122], [10.481, 7.232, 6.832], [4.507, 1.237, 22.979], [0.672, 5.474, 19.011], [1.005, 7.958, 24.369], [1.002, 9.212, 22.786], [8.047, 10.323, 18.522], [6.254, 5.374, 23.268], [8.37, 4.642, 18.845], [1.007, 6.487, 22.981], [6.253, 3.999, 24.739], [8.001, 9.214, 22.786], [9.754, 5.376, 23.269], [4.507, 2.707, 24.37], [2.253, 8.277, 20.635], [4.286, 9.02, 20.68], [8.259, 8.845, 17.036], [9.912, 10.426, 21.22], [8.004, 6.49, 22.979], [10.29, 4.497, 16.442], [2.817, 0.156, 21.198], [1.008, 3.961, 22.789], [7.665, 1.947, 20.035], [5.914, 10.271, 20.859], [4.555, 4.09, 20.607], [0.926, 4.229, 20.533], [9.511, 1.008, 19.57], [2.756, 1.559, 24.796], [2.754, 4.0, 24.747], [5.537, 0.581, 17.278], [1.359, 2.734, 16.902], [9.75, 1.561, 24.796], [2.757, 6.811, 24.797], [1.73, 2.856, 19.318], [4.579, 2.174, 19.998], [9.461, 6.384, 19.077], [4.794, 10.345, 15.08], [6.254, 9.251, 24.744], [8.005, 1.242, 22.97], [4.505, 6.489, 22.977], [5.17, 4.95, 18.853], [9.752, 0.124, 23.27], [2.721, 1.139, 19.469], [6.253, 6.808, 24.796], [9.755, 6.81, 24.795], [4.511, 9.214, 22.784], [4.502, 3.962, 22.788], [2.754, 0.125, 23.269], [2.799, 4.93, 21.088], [9.738, 9.911, 16.223], [1.004, 1.237, 22.986], [5.673, 6.828, 17.944], [4.506, 7.958, 24.368], [9.939, 2.751, 20.696], [2.755, 9.252, 24.738], [8.005, 2.708, 24.365], [3.811, 10.067, 16.829], [6.342, 4.776, 21.158], [8.005, 3.966, 22.783], [6.259, 1.558, 24.793], [8.004, 7.959, 24.37], [9.753, 4.002, 24.74], [6.257, 0.122, 23.268], [9.342, 6.244, 14.438], [8.195, 1.598, 15.857], [6.158, 0.86, 19.179], [8.154, 3.801, 20.719], [9.596, 7.029, 17.023], [1.005, 2.71, 24.373], [10.17, 8.05, 20.067], [2.756, 5.372, 23.273], [9.75, 9.252, 24.741], [9.608, 5.322, 21.07], [3.602, 3.187, 17.733], [0.8, 9.157, 20.692], [0.202, 8.73, 13.544], [5.657, 8.461, 14.754], [3.511, 5.74, 12.597], [6.153, 5.293, 14.728], [6.493, 2.831, 17.902], [0.73, 2.33, 11.55], [0.938, 10.395, 19.359], [4.93, 6.766, 13.868], [2.391, 0.986, 17.366], [7.139, 9.742, 15.646], [1.886, 4.622, 12.334], [4.645, 8.226, 16.872], [1.542, 8.032, 14.422], [2.42, 9.1, 15.366], [6.345, 0.95, 15.363], [6.524, 1.264, 13.836], [5.07, 3.772, 17.396], [8.462, 3.364, 17.135], [4.946, 7.521, 19.637], [0.341, 1.77, 15.553], [6.396, 9.079, 13.014], [9.562, 0.501, 13.733], [4.946, 5.288, 16.492], [4.035, 10.11, 18.947], [7.545, 7.445, 18.466]]}, "structure_after_r2SCAN": {"cell_angstrom": [10.5, 10.5, 30.0], "elements": "O O O O O O O O O O Si O O Si O Si O Si Si Si O O Si O Si Si O O O O O O O O O Si Si Si Si O O O O Si Si Si Si O O O O O O Si O Si Si Si O Si Si O O O Si O O O O O O O O O Hf O O Hf O O O O Hf Hf O Hf Hf O O O O O O O Hf Hf Hf O O O Hf O O O O Hf O O O O O Hf Hf O O O O Hf O O O Hf Hf O O Hf Hf O O O Hf O Hf O O Hf Hf O Hf O Hf O O O V O Zr Zr Zr O O O O O O O O V O V O V Zr O O O O O O O", "tags": "11111101011001100110110011000111111010000000110010101101010001010100000021221212222211112112111112211221111222121222221121212211222221111121221111111111111111111111111111", "positions_angstrom": [[2.404, 3.309, 15.296], [4.356, 4.157, 13.629], [9.915, 10.056, 11.201], [1.472, 0.374, 9.785], [10.253, 4.261, 10.496], [3.476, 1.59, 13.622], [4.453, 9.65, 6.965], [9.8, 4.071, 13.024], [8.537, 1.467, 6.516], [9.098, 6.222, 11.587], [3.728, 2.901, 14.496], [7.376, 3.233, 5.203], [0.946, 4.693, 7.205], [3.05, 0.643, 12.397], [5.986, 0.129, 10.796], [6.876, 3.673, 9.127], [5.668, 2.308, 6.728], [9.459, 0.67, 15.28], [1.739, 1.875, 10.316], [7.638, 4.477, 6.244], [7.58, 4.67, 10.172], [6.967, 2.123, 9.585], [7.037, 1.801, 5.989], [3.736, 7.984, 9.024], [0.421, 3.8, 11.886], [10.472, 10.282, 9.692], [4.227, 7.091, 6.617], [0.634, 2.072, 6.797], [2.06, 8.692, 7.098], [7.443, 4.385, 15.782], [3.98, 9.831, 12.168], [4.135, 5.932, 10.705], [5.024, 2.588, 15.511], [1.564, 0.062, 12.71], [1.052, 6.571, 15.417], [10.15, 5.696, 7.229], [8.851, 5.408, 13.011], [1.544, 3.213, 7.534], [5.978, 0.838, 9.376], [6.539, 0.26, 5.612], [0.088, 8.867, 8.931], [5.784, 6.479, 8.594], [7.687, 3.846, 7.742], [4.573, 2.698, 7.854], [5.491, 9.392, 11.685], [4.83, 7.064, 9.781], [0.469, 8.68, 7.349], [9.09, 5.178, 6.104], [7.287, 5.074, 13.073], [5.279, 3.87, 8.769], [5.596, 8.061, 10.776], [10.352, 9.984, 6.573], [3.133, 1.678, 11.124], [0.005, 10.114, 12.719], [9.738, 0.863, 8.704], [10.08, 5.918, 15.782], [5.798, 6.813, 6.987], [9.084, 5.307, 10.209], [4.536, 1.378, 8.81], [9.944, 0.983, 7.103], [3.575, 8.362, 7.435], [6.713, 7.059, 15.716], [6.461, 5.6, 6.158], [2.377, 7.299, 13.114], [6.073, 9.755, 6.828], [9.86, 2.089, 17.878], [9.519, 5.755, 8.722], [6.605, 8.215, 6.676], [3.15, 3.108, 7.194], [6.627, 10.364, 8.244], [1.504, 2.949, 9.122], [10.481, 7.232, 6.832], [4.261, 1.05, 22.849], [0.44, 5.309, 18.887], [0.759, 7.771, 24.239], [0.756, 9.025, 22.656], [7.862, 10.182, 18.414], [6.008, 5.186, 23.138], [8.152, 4.504, 18.723], [0.761, 6.3, 22.851], [6.007, 3.812, 24.609], [7.755, 9.027, 22.656], [9.508, 5.188, 23.139], [4.261, 2.519, 24.24], [2.037, 8.114, 20.513], [4.064, 8.861, 20.555], [8.11, 8.714, 16.928], [9.697, 10.273, 21.083], [7.758, 6.302, 22.849], [10.172, 4.384, 16.348], [2.572, -0.005, 21.066], [0.762, 3.774, 22.659], [7.467, 1.799, 19.921], [5.686, 10.112, 20.746], [4.314, 3.932, 20.476], [0.704, 4.081, 20.408], [9.333, 0.87, 19.443], [2.51, 1.372, 24.666], [2.508, 3.813, 24.617], [5.338, 0.484, 17.2], [1.224, 2.645, 16.81], [9.504, 1.373, 24.666], [2.511, 6.623, 24.667], [1.565, 2.72, 19.208], [4.385, 2.02, 19.871], [9.244, 6.249, 19.0], [4.668, 10.256, 14.983], [6.008, 9.063, 24.614], [7.759, 1.055, 22.84], [4.259, 6.302, 22.847], [4.982, 4.825, 18.746], [9.506, -0.063, 23.14], [2.529, 0.983, 19.343], [6.007, 6.621, 24.666], [9.509, 6.623, 24.665], [4.265, 9.026, 22.654], [4.256, 3.774, 22.658], [2.508, -0.063, 23.139], [2.567, 4.775, 20.967], [9.594, 9.787, 16.139], [0.758, 1.05, 22.856], [5.504, 6.701, 17.841], [4.26, 7.771, 24.238], [9.724, 2.609, 20.56], [2.509, 9.064, 24.608], [7.759, 2.521, 24.235], [3.644, 9.948, 16.726], [6.1, 4.592, 21.03], [7.759, 3.779, 22.653], [6.013, 1.37, 24.663], [7.758, 7.772, 24.24], [9.507, 3.815, 24.61], [6.011, -0.066, 23.138], [9.262, 6.178, 14.392], [8.058, 1.481, 15.771], [5.989, 0.708, 19.083], [7.923, 3.651, 20.592], [9.462, 6.907, 16.96], [0.759, 2.523, 24.243], [9.969, 7.91, 19.963], [2.51, 5.185, 23.143], [9.504, 9.064, 24.611], [9.368, 5.17, 20.948], [3.438, 3.095, 17.613], [0.601, 9.02, 20.568], [0.106, 8.632, 13.472], [5.556, 8.375, 14.677], [3.435, 5.668, 12.507], [6.077, 5.22, 14.608], [6.342, 2.711, 17.781], [0.701, 2.249, 11.53], [0.729, 10.252, 19.216], [4.85, 6.693, 13.748], [2.239, 0.883, 17.249], [6.988, 9.666, 15.594], [1.804, 4.566, 12.228], [4.531, 8.119, 16.744], [1.428, 7.923, 14.357], [2.293, 9.015, 15.279], [6.175, 0.87, 15.288], [6.391, 1.198, 13.77], [4.927, 3.658, 17.298], [8.336, 3.254, 17.022], [4.751, 7.377, 19.522], [0.204, 1.664, 15.478], [6.343, 9.047, 12.991], [9.456, 0.397, 13.666], [4.858, 5.182, 16.376], [3.802, 9.928, 18.822], [7.367, 7.304, 18.356]]}, "run_times": ["melt and quench of 2 cells with the learned potential PET-MAD, 64 runs (170 atoms): 2,926 to 6,431 s each on 4 vCPUs (AMD EPYC, Intel Xeon).", "r²SCAN relaxation, 128 runs (170 atoms): 110 to 1,240 s each on 16 vCPUs (AMD EPYC, Intel Xeon).", "HSE06 single point, 3 runs (170 atoms): 637 to 2,384 s each on 16 vCPUs (AMD EPYC, Intel Xeon)."]}